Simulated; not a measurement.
{"formula": "SrIrGe", "space_group": "P6_3/mmc", "property": "plasma frequency and Fermi velocity", "method": {"name": "r²SCAN", "program": "The DFT code and BoltzTraP2 26.3.1", "known_error": "In our tests on 28 metals, its plasma frequencies missed the measured ones by 13% in the median and were mostly too high, most of all in the magnets Fe and FeSn, at 1.7 and 2.6 times the measured."}, "notes": ["The sums over the Fermi surface are at 300 K, without spin–orbit coupling. The plasma frequency is Drude's, unscreened. All electrons are taken to have one mean free path λ, which isn't calculated. Correlations that make electrons heavier are left out."], "caution": "Some of these results are doubtful; see the notes after them.", "structure": {"cell": {"a": 4.172, "c": 9.411}, "sites": [["Sr", "2a", 0, 0, 0], ["Ir", "2c", "1/3", "2/3", 0.25], ["Ge", "2d", "1/3", "2/3", 0.75]], "relaxed_in": "r²SCAN", "starting_structure": "a calculated one from the Alexandria database"}, "values": {"plasma_frequency_eV": 4.79, "rms_fermi_velocity_1e5_m_per_s": 5.55, "resistivity_times_mean_free_path_1e-16_ohm_m2": 12.9, "lowest_plasma_frequency_eV": 2.49, "highest_plasma_frequency_eV": 5.59, "resistivity_times_mean_free_path_along_best_axis_1e-16_ohm_m2": 9.83, "resistivity_times_mean_free_path_along_worst_axis_1e-16_ohm_m2": 35.3}, "ground_state": {"method": "r²SCAN", "program": "dft", "energy_above_hull_meV_per_atom": 48, "magnetic_order": "none"}, "notes_on_the_results": {"notes": ["The plasma frequency is 5.59 eV in the ab plane and 2.49 along c, with a root mean square of 4.79. On their own k-mesh, these sums have 0.67 states per eV and atom at the Fermi level.", "The resistivity times λ is 9.83 × 10⁻¹⁶ Ω m² in the ab plane and 35.3 along c, with a harmonic mean of 12.9.", "A check of the slopes at some points suggests that the interpolation makes the plasma frequency about 4% too low.", "The remaining notes are on the crystal's structure and ground state.", "Another structure of this formula, one from Alexandria in space group P4/nmm, lies 36 meV per atom below the crystal.", "Spin–orbit coupling takes the ground state's density of states at the Fermi level from 0.57 to 0.69 per eV per atom."]}, "run_times": {"this_property": ["r²SCAN single point with band energies, 2 runs (6 atoms, 500 k-points): 16 s (bands at 48 k-points) and 28 s (bands at 120 k-points) on 4 vCPUs (Intel Xeon).", "r²SCAN single point with band energies, 19 runs (6 atoms, 500 k-points): from 8 s (bands at 320 k-points) to 79 s (bands at 1,815 k-points) on 16 vCPUs (Intel Xeon), summing to 8.7 min.", "BoltzTraP2, band interpolation and Boltzmann transport, 5 runs (6 atoms): from 9 s (5 bands, 120 irreducible k-points) to 69 s (5 bands, 2,024 irreducible k-points) on 4 vCPUs (AMD EPYC), summing to 1.9 min.", "BoltzTraP2, band interpolation and Boltzmann transport, 2 runs (6 atoms, 5 bands): 2.7 min (5,445 irreducible k-points) and 26 min (15,141 irreducible k-points) on 32 vCPUs.", "Together these used 18 vCPU-hours."]}}